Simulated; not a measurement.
{"series": "Re adatoms on faces of W", "what_changes": "the face", "about": "These values are gathered from the members' own records, and the series may have further members that aren't given here. A pair of members is compared in the methods that have both. The methods disagree on it if two put it in opposite orders, each by more than any stated margin, and it's otherwise too close to tell if one is within that margin. Signs are counted likewise. A percentage is null where the mean size is within the margin. Agreement between methods doesn't show that they're right.", "quantities": [{"quantity": "barrier for hopping, in the easiest direction, in eV", "methods_and_checks": ["Plane-wave PAW in the DFT code. Sites and paths were searched on a learned potential that was corrected to each member's first method, and were converged in every semilocal one, while any hybrid's values are single points. A barrier for hopping is the highest saddle on the lowest route that was found from the adatom's lowest site to a copy of it, less that site's energy. On flat faces, mostly of metals, r²SCAN+rVV10's barriers have a median error of 26% against 87 measurements, which misses our mark of 20%."], "members": [{"member": "W(100)", "note": "Its own record lists a doubt.", "r²SCAN+rVV10": 1.981, "PBEsol": 1.909, "RPBE": 1.92}, {"member": "W(110)", "r²SCAN+rVV10": 1.056, "PBEsol": 1.047, "RPBE": 0.995}, {"member": "W(211)", "note": "Its own record lists a doubt.", "PBEsol": 0.917, "r²SCAN+rVV10": 0.951, "RPBE": 0.882}], "agreement": {"margin": 0.02, "all methods": {"on_each_member's_sign": {"agree": 3, "disagree": 0}, "on_each_pair's_order": {"agree": 3, "disagree": 0}}, "PBEsol against r²SCAN+rVV10": {"on_each_member's_sign": {"agree": 3, "disagree": 0}, "on_each_pair's_order": {"agree": 3, "disagree": 0}, "mean_difference": -0.0383, "mean_absolute_difference_as_percent_of_the_mean_size": 2.9, "mean_absolute_difference_in_changes_between_members_as_percent_of_their_mean_size": 6.1}, "RPBE against r²SCAN+rVV10": {"on_each_member's_sign": {"agree": 3, "disagree": 0}, "on_each_pair's_order": {"agree": 3, "disagree": 0}, "mean_difference": -0.0637, "mean_absolute_difference_as_percent_of_the_mean_size": 4.8, "mean_absolute_difference_in_changes_between_members_as_percent_of_their_mean_size": 0.8}}}, {"quantity": "adsorption energy, in eV", "methods_and_checks": ["Plane-wave PAW in the DFT code. Sites and paths were searched on a learned potential that was corrected to each member's first method, and were converged in every semilocal one, while any hybrid's values are single points. An adsorption energy is from the clean slab and the free atom, and is negative where the atom binds. Against 26 measured adsorption energies of metal atoms, nearly all on metals, r²SCAN+rVV10's median error is 26% (0.53 eV; always guessing the measured median gives 15%), and it binds too strongly in 21. That misses our mark of 10%."], "members": [{"member": "W(100)", "note": "Its own record lists a doubt.", "r²SCAN+rVV10": -7.667, "PBEsol": -8.503, "RPBE": -6.88}, {"member": "W(110)", "r²SCAN+rVV10": -7.051, "PBEsol": -7.737, "RPBE": -6.351}, {"member": "W(211)", "note": "Its own record lists a doubt.", "PBEsol": -7.963, "r²SCAN+rVV10": -7.142, "RPBE": -6.386}], "agreement": {"margin": 0.02, "all methods": {"on_each_member's_sign": {"agree": 3, "disagree": 0}, "on_each_pair's_order": {"agree": 3, "disagree": 0}}, "PBEsol against r²SCAN+rVV10": {"on_each_member's_sign": {"agree": 3, "disagree": 0}, "on_each_pair's_order": {"agree": 3, "disagree": 0}, "mean_difference": -0.781, "mean_absolute_difference_as_percent_of_the_mean_size": 10.7, "mean_absolute_difference_in_changes_between_members_as_percent_of_their_mean_size": 24.4}, "RPBE against r²SCAN+rVV10": {"on_each_member's_sign": {"agree": 3, "disagree": 0}, "on_each_pair's_order": {"agree": 3, "disagree": 0}, "mean_difference": 0.748, "mean_absolute_difference_as_percent_of_the_mean_size": 10.3, "mean_absolute_difference_in_changes_between_members_as_percent_of_their_mean_size": 14.1}}}]}